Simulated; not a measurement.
{"formula": "Ti5AlSb2", "space_group": "I4/mcm", "property": "optical response and colour of a metal", "method": {"name": "r²SCAN", "program": "dft", "known_error": "In our tests on 21 metals, its reflectance near 633 nm missed the measured one by 4 percentage points in the median, but by 19 to 28 in copper, TiN and AuAl₂, and in an earlier test by 38 in VN."}, "notes": ["The spectrum is that of independent particles, without local fields or spin–orbit coupling. The free electrons' damping isn't calculated, but taken as 0.1 eV. The transitions between bands are smeared by 0.1 eV, and their lifetimes, which would smooth peaks and dips, are left out.", "A reflectance is a flat surface's at normal incidence, and the colour is that of its mirror reflection in daylight. They and ε are means over polarisations. The film is free-standing and has that mean ε, and the sunlight is AM1.5G. The sphere is far smaller than the wavelength, and a value for a range is a mean over photon energy.", "The lowest plasmon is taken as the first energy at which ε₁ rises through zero with an ε₂ under 2, or under 5 if that zero is sharp. The strongest peak of energy loss can lie far higher. Over 8 eV ε₁ often grazes zero, so the plasmon can be many eV wide, and another zero could have counted. Its energy hasn't been tested against measurement."], "structure": {"cell": {"a": 10.457, "c": 5.208}, "sites": [["Ti", "4b", 0, 0.5, 0.25], ["Ti", "16k", 0.0758, 0.2182, 0], ["Al", "4a", 0, 0, 0.25], ["Sb", "8h", 0.1633, 0.6633, 0]], "relaxed_in": "r²SCAN", "starting_structure": "a calculated one from the Materials Cloud three-dimensional crystals database, as copied in the data set Massive Atomic Diversity"}, "values": {"unscreened_plasma_energy_of_free_electrons_eV": 2.44, "least_unscreened_plasma_energy_over_polarisations_eV": 1.78, "polarisation_of_plasmon_and_onset": "along c", "lowest_plasmon_eV": 18.36, "interband_onset_eV": null, "reflectance_percent": {"450 nm": 42, "550 nm": 45, "633 nm": 49, "650 nm": 50}, "permittivity_at_633_nm": {"ε1": 0.55, "ε2": 16}, "interband_ε2": {"0.5 eV": 65, "0.75 eV": 46, "1 eV": 33, "1.25 eV": 27, "1.5 eV": 22, "2 eV": 15, "3 eV": 14, "5 eV": 8.9}, "colour_CIELAB": {"L*": 73, "a*": 3, "b*": 3, "C*": 5}, "sunlight_absorbed_by_an_opaque_piece_percent": 47, "daylight_through_a_10_nm_film_percent": 32, "width_of_hyperbolic_range_eV": 0.0, "absorption_of_a_small_sphere_in_water_um2_per_um3": {"400 to 700 nm": 16, "700 to 1350 nm": 6.0}, "mean_interband_ε2_from_800_to_2500_nm": 37}, "ground_state": {"method": "r²SCAN", "program": "dft", "energy_above_hull_meV_per_atom": 0, "magnetic_order": "none"}, "notes_on_the_results": {"notes": ["The free electrons' plasma energy is 2.44 eV (1.8 across c and 3.4 along c). The plasmon is given for light polarised along c, where the crystal conducts best. That polarisation's ε₁ first rises through zero at 1.69 eV, but with an ε₂ of 18 that is too damped to count as a plasmon. The lowest zero that is sharp, or has little loss, is the plasmon at 18.36 eV.", "Up to 8 eV, the mean ε₂ of the transitions between bands has a local peak of 12 at 6.2 eV. For light polarised along c, the ε₂ of the transitions between bands is already over 1 at 0.3 eV, the lowest energy that is looked at, so no onset is given. A clear window, in which it stays under 1 just above the plasmon, is looked for only where the plasmon lies under 5 eV.", "The absorption of a small sphere of it in water has no strong, clear peak between 0.5 and 5 eV, but rises to 42 μm² per μm³ by 5 eV. The sphere's plasmon needs ε₁ near −3.5 and a small ε₂.", "From 0.3 eV, the lowest energy that is looked at, to 0.81 eV, ε₁ is negative for one polarisation and positive for another, and that is the widest of several such stretches. But to count as hyperbolic it has to be larger in size than ε₂ in both, and no such range is 0.05 eV wide. Within that stretch it comes nearest at 0.36 eV, where ε is 22 + 89i across c and −80 + 86i along c."]}, "run_times": {"this_property": ["r²SCAN single point with independent-particle optics (16 atoms, 320 k-points, 134 empty bands): 98 min on 4 vCPUs (AMD EPYC)."]}}